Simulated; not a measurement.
{"formula": "CrP3O9", "space_group": "P2_1/c", "property": "surface energy and band edges", "of": {"face": "(0 1 0)", "termination": "O, with PO at 1.18 Å beneath it as cut"}, "method": {"name": "r²SCAN+U (U = 1 eV on Cr) on a slab, with HSE06 for the band edges that are marked so", "program": "dft", "known_error": "Magnets with a gap are untested, and on ten faces of other crystals ionisation energies were on average 0.8 eV too low in r²SCAN and 0.4 eV off in HSE06, and up to 1.7 and 1.1 too low. No slab in those tests had a U."}, "notes": ["The slab was started in the crystal's magnetic order, and no other was tried at the face.", "The band edges are the crystal's own, and leave out the face's states in the gap.", "The moments are sizes, for each element's outermost atoms, however deep those lie. Each is within a sphere whose radius is about 0.4 of its atom's shortest bond, so a change in that bond at the face changes the value by that alone.", "The cut breaks 4.0 Cr–O (1.96 Å) bonds per nm², for the two new faces together.", "With a U, the d or f electrons at a face may have several states, and no other was sought.", "The slab is bare and stoichiometric. A learned potential (PET-OMat) chose its cut and starting positions, from which r²SCAN+U relaxed it, with its middle held. A reconstruction may have been missed.", "The remaining notes are on the crystal's structure and ground state.", "In our tests on oxides, the gap in r²SCAN with a U missed measured ones by 0.5 eV on average, and was about as often too wide as too narrow.", "r²SCAN+U can choose the wrong magnetic order, or give one to a crystal that really has none."], "caution": "The crystal's structure or ground state is in some doubt; see the notes after the results.", "values": {"surface_energy_J_per_m2": 0.5, "ionisation_energy_eV": 8.5, "electron_affinity_eV": 4.77, "ionisation_energy_hse06_eV": 9.55, "electron_affinity_hse06_eV": 4.2, "gap_at_face_eV": 2.65, "empty_surface_states_below_conduction_bottom_eV": 1.08, "tensile_surface_stress_averaged_over_directions_N_per_m": 0.5, "outer_atoms_move_out_from_slab_middle_A": {"O": 0.12}, "moment_within_spheres_of_topmost_atoms_μB": {"Cr": 2.38}, "their_moment_within_spheres_in_the_crystal_μB": {"Cr": 2.43}}, "structure": {"cell": {"a": 6.249, "b": 15.288, "c": 8.342, "beta": 105.94}, "sites": [["Cr", "4e", 0.1181, 0.1371, 0.376], ["P", "4e", 0.1498, 0.0444, 0.7208], ["P", "4e", 0.2067, 0.1609, 0.0161], ["P", "4e", 0.4126, 0.6127, 0.208], ["O", "4e", 0.0531, 0.0111, 0.3397], ["O", "4e", 0.0666, 0.1533, 0.1339], ["O", "4e", 0.1621, 0.0744, 0.9051], ["O", "4e", 0.1729, 0.1221, 0.6193], ["O", "4e", 0.183, 0.2377, 0.9047], ["O", "4e", 0.1976, 0.6595, 0.1442], ["O", "4e", 0.3698, 0.5138, 0.2536], ["O", "4e", 0.4339, 0.1124, 0.4002], ["O", "4e", 0.4648, 0.1518, 0.113]], "relaxed_in": "r²SCAN+U (U = 1 eV on Cr)", "starting_structure": "a measured one from the Crystallography Open Database", "slab": {"atoms": 104, "thickness_A": 30.6, "surface_cell": {"a": 6.25, "b": 8.34, "gamma": 105.9}}}, "ground_state": {"method": "r²SCAN+U", "program": "dft", "energy_above_hull_meV_per_atom": 0, "magnetic_order": "antiferromagnetic", "kind_of_order_is_decided_in_this_method": false}, "notes_on_the_results": {"notes": ["The remaining notes are on the crystal's structure and ground state.", "The magnetic order is undecided, since the lowest states are too close to rank with confidence.", "The gap depends on the order: in r²SCAN+U and on the same k-points, another state, with a net moment of 3.0 μB per formula unit, has a gap that is 0.07 eV narrower."]}, "run_times": {"this_property": ["The learned potential PET-OMat, first guess at the structure, which DFT may not use (52 atoms): 13 s on 4 vCPUs (Intel Xeon).", "The learned potential PET-OMat, screening and relaxations of candidate slabs, 6 runs: from 10 s (at most 96 atoms) to 22 min (at most 200 atoms, 13 faces) on 16 vCPUs, summing to 30 min.", "r²SCAN+U relaxation in a fixed cell, 7 runs (spin-polarised, cell with vacuum): from 1.8 min (52 atoms, 6 k-points, 6 steps) to 11 min (104 atoms, 6 k-points, 8 steps) on 16 vCPUs, summing to 43 min.", "r²SCAN+U single point, 12 runs (spin-polarised): from 11 s (52 atoms, 4 k-points, cell with vacuum) to 12 min (156 atoms, 10 k-points, cell with vacuum) on 16 vCPUs, summing to 49 min.", "r²SCAN+U single point with band energies, 5 runs (spin-polarised): from 9 s (52 atoms, 10 k-points, bands at 1 k-point) to 11 min (156 atoms, 36 k-points, bands at 17 k-points, cell with vacuum) on 16 vCPUs, summing to 28 min.", "HSE06 single point with band energies (52 atoms, 10 k-points, bands at 3 k-points, spin-polarised): 3.5 min on 32 vCPUs (Intel Xeon).", "HSE06 single point, 3 runs (spin-polarised, cell with vacuum): from 55 s (52 atoms, 4 k-points) to 20 min (104 atoms, 8 k-points) on 16 vCPUs (AMD EPYC), summing to 32 min.", "Together these used 50 vCPU-hours.", "These runs were for 3 cuts of its faces together."]}}